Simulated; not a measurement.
{"formula": "SrTe", "space_group": "Fm-3m", "property": "the gap in a hybrid that is tuned to an exact condition in this crystal", "method": {"name": "an optimally tuned hybrid, starting from the crystal as relaxed in r²SCAN+rVV10", "program": "Our DFT code; Quantum ESPRESSO 7.5 and the patched development version 8.0dev_s227 for the tuning; Wannier90 4.0.3", "run_in": "an optimally tuned hybrid with spin–orbit coupling", "in_general": "It is a PBE-based variant of Wing et al.'s hybrid (arXiv:2012.03278). Exact exchange has a share 1/ε∞ at long range. At short range it is tuned until removing an electron from a valence Wannier function costs its level's depth. Elements beyond Ni bring spin–orbit coupling. On 16 simple solids' measured cells, ours missed measured gaps by 0.13 eV on average, 0.4 at worst, allowing for omitted zero-point motion. Quantum ESPRESSO gives the energies, Wannier90 the function, pydefect the images' term and our DFT code the bands. Our own scripts find the share and the function's level and spread, and take spin–orbit coupling and off-mesh edges from a simpler hybrid.", "caveats": ["With r²SCAN's permittivity in place of a hybrid's, this version's gaps lay 0.1 eV under the published method's on average in 16 solids, and 0.3 eV under at most."]}, "notes": ["The crystal as relaxed in r²SCAN+rVV10 was calculated, with no atom moved, in a hybrid based on PBE whose share of exact exchange changes smoothly with the distance between electrons, from one value to another, and is half-way at 1.3 Å. That distance, set by a range parameter of 0.2 per bohr, is held fixed. Quantum ESPRESSO and Wannier90 tuned the share, and our DFT code gave the bands.", "The share at short range was tuned on a Wannier function of the topmost isolated valence bands (3 per formula unit), the one whose mean level was highest in a first trial. Its centre is at Te, and its spread is 3.10 Å²."], "values": {"band_gap_by_the_optimally_tuned_hybrid_in_eV": 2.84, "excess_of_the_least_direct_gap_over_the_band_gap_by_the_optimally_tuned_hybrid_in_eV": 0.9, "tuned_share_of_exact_exchange_at_short_range_in_%": 41.5, "spread_of_the_Wannier_function_that_it's_tuned_on_in_Å²": 3.1}, "structure": {"cell": {"a": 6.666}, "sites": [["Sr", "4a", 0, 0, 0], ["Te", "4b", 0.5, 0.5, 0.5]], "relaxed_in": "r²SCAN+rVV10", "starting_structure": "a calculated one from the Materials Project"}, "notes_on_the_results": {"notes": ["At long range the share is 18.6%, the inverse of the electronic permittivity, which by perturbation theory in r²SCAN is 5.37.", "In exact theory, taking an electron out of the highest filled level costs just that level's depth. A solid's bands are too spread out to show whether a hybrid obeys this, so it is asked of the function. In a cell of 26 atoms, with 0.39 eV added for the hole's periodic images, taking the electron out cost 0.19 eV more than the depth at a share of 27%, and 0.03 eV more than the depth at a share of 39%. A straight line through those gives the tuned share, 41.5%. An error of a tenth in the images' term would move that by 2.9 points.", "Band gap in the tuned hybrid, with spin–orbit coupling: 2.84 eV, indirect, from Γ to X. The least direct gap is 3.74 eV, at X. Without the coupling the band gap is 3.16 eV."]}, "run_times": {"this_calculation": ["Our DFT code, r²SCAN DFPT permittivity and Born charges with their ground state (2 atoms, 6×6×6 k-mesh, 6×6×6 k-mesh for the field's response in a reduced basis): 12 s on 4 vCPUs (AMD EPYC 9R45).", "pydefect, image-charge correction: 1 s on 4 vCPUs (Intel Xeon).", "Our DFT code, PBE-based global hybrid single point with band energies (2 atoms, 5×5×5 k-mesh, bands at 1 k-point): 27 s on 16 vCPUs (AMD EPYC).", "Our DFT code, range-separated hybrid single point (2 atoms, 5×5×5 k-mesh): 14 s on 16 vCPUs (AMD EPYC).", "Our DFT code, r²SCAN+SOC single point with band energies (2 atoms, 5×5×5 k-mesh, with a search for the band edges over many further k-points): 9 s on 4 vCPUs (AMD EPYC).", "Our DFT code, PBE-based global hybrid+SOC single point with band energies (2 atoms, 5×5×5 k-mesh, bands at 1 k-point): 56 s on 16 vCPUs (AMD EPYC)."]}}